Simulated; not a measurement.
{"formula": "Li3SrVN3", "space_group": "R-3", "property": "band gap", "method": {"name": "HSE06, without phonons or spin–orbit coupling, but for the values that name the coupling", "program": "dft", "known_error": "In our tests on 150 semiconductors to which it gave 1 to 4 eV, HSE06 missed the measured gap by 0.3 eV on average, and was up to about 1 eV too narrow in ionic ones."}, "notes": ["Coordinates of k are in the reciprocal axes of the conventional cell."], "values": {"band_gap_eV": 3.47, "gap_type": "direct", "valence_top_at": "zone-boundary point k = (0.5, 0, 0.5)", "conduction_bottom_at": "zone-boundary point k = (0.5, 0, 0.5)", "least_direct_gap_eV": 3.47, "band_gap_with_spin_orbit_eV": 3.47}, "structure": {"cell": {"a": 5.889, "c": 19.245}, "sites": [["Li", "18f", 0.0288, 0.3997, 0.3683], ["Sr", "6c", 0, 0, 0.1606], ["V", "6c", 0, 0, 0.4306], ["N", "18f", 0.0041, 0.2952, 0.5916]], "relaxed_in": "r²SCAN", "starting_structure": "a calculated one from the Open Quantum Materials Database"}, "ground_state": {"method": "r²SCAN", "program": "dft", "energy_above_hull_meV_per_atom": 16, "band_gap_eV": 2.52, "magnetic_order": "none"}, "notes_on_the_results": {"notes": ["Spin–orbit coupling doesn't change the gap in r²SCAN on this structure, and so is taken not to change HSE06's."]}, "run_times": {"this_property": ["HSE06 single point with band energies (16 atoms, 4×4×4 k-mesh, bands at 3 k-points): 38 s on 16 vCPUs (Intel Xeon).", "r²SCAN+SOC single point with band energies (16 atoms, 4×4×4 k-mesh, with a search for the band edges over many further k-points): 10 s on 16 vCPUs (Intel Xeon).", "Together these used 13 vCPU-minutes.", "Of these, the runs added for a study of the band edges with spin–orbit coupling (methods run: r²SCAN+SOC) used 2.7 vCPU-minutes.", "A calculation may also rest on runs that weren't added for it."]}}